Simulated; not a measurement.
{"formula": "C5H10CuO6", "space_group": "P2_1", "property": "surface energy and band edges", "of": {"face": "(0 0 1)", "termination": "O, with 2 H at 0.32 Å beneath it as cut"}, "method": {"name": "r²SCAN+rVV10 on a slab, with HSE06 for the band edges that are marked so", "program": "dft", "known_error": "Magnets with a gap are untested, and on ten faces of other crystals ionisation energies were on average 0.8 eV too low in r²SCAN and 0.4 eV off in HSE06, and up to 1.7 and 1.1 too low."}, "notes": ["The slab was started in the crystal's magnetic order, and no other was tried at the face.", "Layers, chains or molecules can stay where the learned potential left them, with forces under the limit, so the outer atoms' moves are unsure.", "The moments are sizes, for each element's outermost atoms, however deep those lie. Each is within a sphere whose radius is about 0.4 of its atom's shortest bond, so a change in that bond at the face changes the value by that alone.", "The cut breaks only hydrogen bonds, 5.2 H···O (1.76 Å) per nm², for the two new faces together.", "The slab's atoms weren't shaken in DFT, so any distortion that orders the orbitals at the face may have been missed. In our tests with a U on six faces whose ions have a choice of orbitals, shaking lowered two surface energies, by 12 and 23%.", "The slab is bare and stoichiometric. A learned potential (PET-OMat) chose its cut and starting positions, from which r²SCAN+rVV10 relaxed it, with its middle held. A reconstruction may have been missed.", "The remaining notes are on the crystal's structure and ground state.", "r²SCAN binds monovalent Cu in oxides too weakly against divalent Cu and the metal, by about 0.1 eV for each Cu atom in our test against measurement. So it makes Cu₂O unstable against CuO and Cu, though the real one is stable.", "Without a U, the gap in r²SCAN+rVV10 of a compound with moments on an open d shell can be several times too narrow.", "r²SCAN+rVV10 can choose the wrong magnetic order, or give one to a crystal that really has none."], "caution": "Some of these results are doubtful; see the notes after them.", "values": {"surface_energy_J_per_m2": 0.17, "cleavage_energy_meV_per_A2": 21.6, "ionisation_energy_eV": 6.43, "electron_affinity_eV": 4.66, "ionisation_energy_hse06_eV": 7.59, "electron_affinity_hse06_eV": 3.5, "gap_at_face_eV": 1.77, "tensile_surface_stress_averaged_over_directions_N_per_m": 0.3, "outer_atoms_move_out_from_slab_middle_A": {"O": -0.02}, "moment_within_spheres_of_topmost_atoms_μB": {"Cu": 0.69}, "their_moment_within_spheres_in_the_crystal_μB": {"Cu": 0.69}}, "structure": {"cell": {"a": 7.053, "b": 5.501, "c": 9.532, "beta": 102.99}, "sites": [["Cu", "2a", 0.2146, -0.0165, 0.3969], ["H", "2a", -0.0247, 0.6783, 0.9037], ["H", "2a", 0.0605, 0.6845, 0.1395], ["H", "2a", 0.2333, 0.162, 0.0828], ["H", "2a", 0.1947, 0.5189, 0.2498], ["H", "2a", 0.2255, 0.2055, 0.793], ["H", "2a", 0.2877, 0.22, 0.6239], ["H", "2a", 0.2642, 0.8301, 0.9391], ["H", "2a", 0.3661, 0.5638, 0.8824], ["H", "2a", 0.4745, 0.1983, 0.7818], ["H", "2a", 0.488, 0.3251, 0.0648], ["C", "2a", 0.1172, 0.7786, 0.6445], ["C", "2a", 0.3201, 0.8591, 0.7268], ["C", "2a", 0.3272, 0.1396, 0.7309], ["C", "2a", 0.3684, 0.7613, 0.8799], ["C", "2a", 0.4667, 0.7715, 0.6403], ["O", "2a", 0.0147, 0.6564, 0.7129], ["O", "2a", 0.0557, 0.8337, 0.5146], ["O", "2a", 0.1057, 0.2082, 0.028], ["O", "2a", 0.1657, 0.6875, 0.2263], ["O", "2a", 0.3825, 0.1619, 0.2916], ["O", "2a", 0.4387, 0.8138, 0.5077]], "relaxed_in": "r²SCAN+rVV10", "starting_structure": "a measured one from the Crystallography Open Database", "slab": {"atoms": 132, "thickness_A": 27.9, "surface_cell": {"a": 5.5, "b": 7.05, "gamma": 90.0}}}, "ground_state": {"method": "r²SCAN+rVV10", "program": "dft", "energy_above_hull_meV_per_atom": 119, "magnetic_order": "ferromagnetic", "kind_of_order_is_decided_in_this_method": false}, "notes_on_the_results": {"notes": ["Relaxing moves O atoms by up to 1.1 Å, so the values are of a face that has rearranged, and may no longer end as it was cut.", "The remaining notes are on the crystal's structure and ground state.", "Its volume ends 5% smaller than in the measured structure from which it began. The calculation leaves out thermal and zero-point expansion.", "The magnetic order is undecided, since the lowest states are too close to rank with confidence."]}, "run_times": {"this_property": ["The learned potential PET-OMat, first guess at the structure, which DFT may not use (44 atoms): 39 s on 4 vCPUs (AMD EPYC).", "The learned potential PET-OMat, screening and relaxations of candidate slabs, 4 runs: from 6.2 min (at most 96 atoms, 1 face) to 21 min (at most 200 atoms, 8 faces) on 16 vCPUs (AMD EPYC), summing to 61 min.", "r²SCAN+rVV10 relaxation in a fixed cell, 9 runs (spin-polarised, cell with vacuum): from 75 s (88 atoms, 6 k-points, 9 steps) to 3.2 min (132 atoms, 6 k-points, 13 steps) on 16 vCPUs (Intel Xeon), summing to 19 min.", "r²SCAN+rVV10 single point, 15 runs (spin-polarised): from 18 s (44 atoms, 32 k-points) to 2.1 min (88 atoms, 12 k-points, cell with vacuum) on 16 vCPUs (Intel Xeon), summing to 16 min.", "r²SCAN+rVV10 single point with band energies, 5 runs (spin-polarised): from 17 s (44 atoms, 24 k-points, bands at 1 k-point) to 6.7 min (132 atoms, 12 k-points, bands at 18 k-points, cell with vacuum) on 16 vCPUs (Intel Xeon), summing to 17 min.", "HSE06 single point with band energies (44 atoms, 24 k-points, bands at 3 k-points, spin-polarised): 2.2 min on 16 vCPUs (Intel Xeon).", "HSE06 single point, 3 runs (88 atoms, 6 k-points, spin-polarised, cell with vacuum): 3.0 to 6.5 min each on 16 vCPUs (Intel Xeon), summing to 13 min.", "Together these used 34 vCPU-hours.", "These runs were for 5 cuts of its faces together."]}}